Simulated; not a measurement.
{"formula": "La2GdMg3Ir2Pd", "space_group": "Amm2", "property": "Bader charges", "method": {"name": "r²SCAN, with Bader's analysis of the density", "program": "our DFT code", "known_error": "In our tests on over 100 crystals, our DFT code's and VASP's mean charges of an element differed by 0.01 e in the median, and by about 0.3 e at most, in perchlorates, where our DFT code's match a calculation with all the electrons."}, "notes": ["A Bader charge is not an oxidation state: in a salt it's usually smaller, and in an alloy it also counts how the atoms share the space.", "Our own script averages the atoms' charges, and gives any maximum of the density on a bond between two like atoms of a non-metal or metalloid to those atoms.", "Electrons between the atoms, as in an electride, count as an atom's unless the density has a maximum there.", "The values leave out spin–orbit coupling.", "The remaining notes are on the crystal's structure and ground state.", "r²SCAN can choose the wrong magnetic order in a metal."], "caution": "The crystal's structure or ground state is in some doubt; see the notes after the results.", "structure": {"cell": {"a": 4.102, "b": 13.067, "c": 7.474}, "sites": [["La", "4d", 0, 0.2124, 0], ["Gd", "2a", 0, 0, 0.3696], ["Mg", "2b", 0.5, 0, 0.0336], ["Mg", "4e", 0.5, 0.1174, 0.6643], ["Ir", "4e", 0.5, 0.1626, 0.2872], ["Pd", "2a", 0, 0, 0.7823]], "relaxed_in": "r²SCAN", "starting_structure": "a calculated one from the Open Quantum Materials Database"}, "values": {"mean_charges_e": {"La": 1.3, "Gd": 1.43, "Mg": 1.37, "Ir": -2.55, "Pd": -3.05}, "mean_basin_volumes_Å3": {"La": 22.7, "Gd": 18.9, "Mg": 7.8, "Ir": 35.8, "Pd": 40.7}}, "ground_state": {"method": "r²SCAN", "program": "our DFT code", "energy_above_hull_meV_per_atom": 3, "magnetic_order": "ferromagnetic", "kind_of_order_is_decided_in_this_method": false}, "notes_on_the_results": {"notes": ["The remaining notes are on the crystal's structure and ground state.", "The magnetic order is undecided, since the lowest states are too close to rank with confidence."]}, "run_times": {"this_property": ["Our DFT code, r²SCAN single point with Bader charges (9 atoms, 480 k-points, spin-polarised): 47 s on 16 vCPUs (AMD EPYC)."]}}